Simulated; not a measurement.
{"series": "Loss of allyl from Ni(allyl)Z as a radical, in the gas", "what_changes": "the ligand Z, which stays", "about": "These values are gathered from the members' own records, and the series may have further members that aren't given here. A pair of members is compared in the methods that have both. The methods disagree on it if two put it in opposite orders, each by more than any stated margin, and it's otherwise too close to tell if one is within that margin. Signs are counted likewise. A percentage is null where the mean size is within the margin. Agreement between methods doesn't show that they're right.", "quantities": [{"quantity": "the reaction's enthalpy at 298 K, in kJ/mol", "methods_and_checks": ["Single points, in Gaussian bases, on PBE0-D3(BJ) structures, with shared vibrational and spin–orbit terms. CCSD(T) is in a triple-zeta basis, with MP2's correction to quadruple zeta. A member may never have been made. The check that follows covers only the members that are marked as within it. On 30 measured transition metals' bond enthalpies (nearly all to F, Cl or methyl, and none of them to Zr or Hf), ωB97M-V is off by a mean of 18 kJ/mol (4.8%), and passes the marks that were set beforehand."], "members": [{"member": "NiCp(allyl) (Z = Cp)", "note": "ωB97M-V's reaction energy is 77 kJ/mol below CCSD(T)'s 373 (both electronic), so the main value is unsure. CCSD(T) is unsure for NiCp(allyl), whose T1 diagnostic is 0.048. The DFT code warned of allyl in CCSD(T) (reference not lowest), so that method's value is less sure. Its own record has more doubts. ", "ωB97M-V": 279.4, "PBE0-D3(BJ)": 286.1, "r²SCAN-D4": 343.9, "ωB97M(2)": 412.5, "CCSD(T)": 356.2}, {"member": "Ni(MeCp)(allyl) (Z = MeCp, methylcyclopentadienyl)", "note": "ωB97M-V's reaction energy is 76 kJ/mol below CCSD(T)'s 378 (both electronic), so the main value is unsure. CCSD(T) is unsure for Ni(MeCp)(allyl), whose T1 diagnostic is 0.046. The DFT code warned of allyl in CCSD(T) (reference not lowest), so that method's value is less sure. Its own record has more doubts. ", "ωB97M-V": 288.9, "PBE0-D3(BJ)": 295.3, "r²SCAN-D4": 352.1, "ωB97M(2)": 422.3, "CCSD(T)": 365.3}, {"member": "Ni(allyl)2 (Z = allyl, allyl)", "note": "ωB97M-V's reaction energy is 55 kJ/mol below CCSD(T)'s 390 (both electronic), so the main value is unsure. CCSD(T) is unsure for Ni(allyl)2, whose T1 diagnostic is 0.046. CCSD(T) is unsure for Ni(allyl), whose T1 diagnostic is 0.048. The DFT code warned of allyl in CCSD(T) (reference not lowest), so that method's value is less sure. Its own record has more doubts.", "ωB97M-V": 320.9, "PBE0-D3(BJ)": 320.0, "r²SCAN-D4": 353.6, "ωB97M(2)": 418.1, "CCSD(T)": 376.4}, {"member": "Ni(allyl)(hfac) (Z = hfac, hexafluoroacetylacetonato)", "note": "ωB97M-V's reaction energy is 57 kJ/mol below CCSD(T)'s 307 (both electronic), so the main value is unsure. The DFT code warned of Ni(allyl)(hfac) in CCSD(T) (large singles), so that method's value is less sure. The DFT code warned of allyl in CCSD(T) (reference not lowest), so that method's value is less sure. Its own record has more doubts.", "ωB97M-V": 238.7, "PBE0-D3(BJ)": 232.1, "r²SCAN-D4": 276.9, "ωB97M(2)": 328.1, "CCSD(T)": 295.2}], "agreement": {"margin": 4.0, "all methods": {"on_each_member's_sign": {"agree": 4, "disagree": 0}, "on_each_pair's_order": {"agree": 5, "disagree": 1}}, "PBE0-D3(BJ) against ωB97M-V": {"on_each_member's_sign": {"agree": 4, "disagree": 0}, "on_each_pair's_order": {"agree": 6, "disagree": 0}, "mean_difference": 1.4, "mean_absolute_difference_as_percent_of_the_mean_size": 1.8, "mean_absolute_difference_in_changes_between_members_as_percent_of_their_mean_size": 18.4}, "r²SCAN-D4 against ωB97M-V": {"on_each_member's_sign": {"agree": 4, "disagree": 0}, "on_each_pair's_order": {"agree": 5, "disagree": 0, "too_close_to_tell": 1}, "mean_difference": 49.7, "mean_absolute_difference_as_percent_of_the_mean_size": 17.6, "mean_absolute_difference_in_changes_between_members_as_percent_of_their_mean_size": 47.0}, "ωB97M(2) against ωB97M-V": {"on_each_member's_sign": {"agree": 4, "disagree": 0}, "on_each_pair's_order": {"agree": 5, "disagree": 1}, "mean_difference": 113.0, "mean_absolute_difference_as_percent_of_the_mean_size": 40.2, "mean_absolute_difference_in_changes_between_members_as_percent_of_their_mean_size": 65.6}, "CCSD(T) against ωB97M-V": {"on_each_member's_sign": {"agree": 4, "disagree": 0}, "on_each_pair's_order": {"agree": 6, "disagree": 0}, "mean_difference": 66.3, "mean_absolute_difference_as_percent_of_the_mean_size": 23.5, "mean_absolute_difference_in_changes_between_members_as_percent_of_their_mean_size": 32.7}}}]}